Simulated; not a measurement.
{"formula": "NaTlF4", "space_group": "P3_121", "property": "piezoelectric response", "method": {"name": "r²SCAN, from the Berry phases and stresses of strained cells, the Born charges and the vibrations at Γ, at 0 K", "program": "dft", "known_error": "In our tests of r²SCAN on three crystals like wurtzite, d₃₃ was 2 to 20% from the measured one, and a soft crystal's coefficients, or those whose electrons' and atoms' parts largely cancel, can be much further off."}, "notes": ["The coefficients are the independent ones of one domain, in Voigt's notation, with x along a and y in the plane of a and b. e is for a held strain, and d for a free crystal. Both change sign in the inverted crystal.", "The values leave out spin–orbit coupling.", "The remaining notes are on the crystal's structure and ground state.", "The gap of a halide in r²SCAN is typically 25 to 35% too narrow, by our tests."], "caution": "Some of these results are doubtful; see the notes after them.", "structure": {"cell": {"a": 7.622, "c": 9.476}, "sites": [["Na", "6c", 0.1703, 0.5023, 0.3227], ["Tl", "3a", 0.1733, 0, "1/3"], ["Tl", "3a", 0.66, 0, "1/3"], ["F", "6c", 0.0051, 0.155, 0.4148], ["F", "6c", 0.0208, 0.6902, 0.4207], ["F", "6c", 0.1466, 0.4822, 0.5732], ["F", "6c", 0.1845, 0.4881, 0.072]], "relaxed_in": "r²SCAN", "starting_structure": "a calculated one from the Materials Cloud three-dimensional crystals database, as copied in the data set Massive Atomic Diversity"}, "values": {"largest_longitudinal_e_C_per_m2": 0.03, "largest_longitudinal_d_pC_per_N": 0.7, "largest_shear_d_pC_per_N": 1.4, "size_of_hydrostatic_d_pC_per_N": 0.0, "largest_longitudinal_g_mV_m_per_N": 9.3, "largest_thickness_coupling_k2_percent": 0.0, "largest_shear_thickness_coupling_k2_percent": 0.1, "largest_clamped_film_e31f_C_per_m2": 0.05, "largest_harvesting_figure_GPa": 0.03, "e_C_per_m2": {"e11": -0.03, "e14": 0.0}, "d_pC_per_N": {"d11": -0.7, "d14": -0.5}, "elastic_constants_GPa": {"C11": 101, "C12": 45.6, "C13": 54.3, "C33": 84.9, "C44": 36.6, "C14": -11.3}}, "ground_state": {"method": "r²SCAN", "program": "dft", "energy_above_hull_meV_per_atom": 0, "magnetic_order": "none"}, "notes_on_the_results": {"notes": ["The longitudinal e is largest in size along a, at −0.03 C/m². Of that, 0.00 comes from the electrons with the atoms held, and −0.03 from the atoms' shifts.", "A plate's most nearly longitudinal thickness vibration has a coupling k² of under 0.1%, however the plate is cut. A shear thickness vibration's k² is up to 0.1%, with the normal along (x, y, z) = (0.00, 0.98, 0.22). Its motion is along (x, y, z) = (1.00, 0.00, 0.00), with an e of 0.03 C/m² in size and a stiffness at zero field of 23.5 GPa. The static permittivity along that normal is 8.2.", "In a film that its substrate holds in the plane, the transverse coefficient e₃₁,f, which is the charge on its faces for a stretch in the plane, is up to 0.05 C/m² in size, with the film's normal along a. The harvesting figure e₃₁,f²/ε is under 0.1 GPa.", "In size, the largest longitudinal d is 0.7 pC/N, along a. The largest voltage coefficient g of a plate with electrodes on its faces, which is d over the free crystal's permittivity, both along its normal, is 9.3 mV m/N, along a. The largest shear coefficient of any cut is 1.4 pC/N in size, with the field along (x, y, z) = (0.00, 0.98, 0.19), and the shear in a plane that contains the field. The crystal isn't polar, so an equal pressure on all sides gives no polarisation.", "No total e here reaches 0.1 C/m², and two programs' values can differ by 0.02 C/m², so e and the figures that follow from it are rough."]}, "run_times": {"this_property": ["r²SCAN DFPT Γ-point phonons, permittivity and Born charges with their ground state (36 atoms, 18 k-points, further k-points of its own for the field's response): 3.8 min on 16 vCPUs (Intel Xeon).", "r²SCAN single point with Berry-phase polarisation (36 atoms, 48 k-points): 57 s on 4 vCPUs (Intel Xeon).", "r²SCAN single point with Berry-phase polarisation, 4 runs (36 atoms, 48 k-points): 9 to 15 s each on 16 vCPUs, summing to 48 s.", "Together these used 77 vCPU-minutes."]}}